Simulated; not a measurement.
{"material": "amorphous SiO₂/largely crystalline HfO₂ with an oxide layer of 50% P and 50% W", "family": "dipole layers between amorphous silica and largely crystalline hafnia", "design": {"dopant": "W", "codopant": "P", "share": 50}, "added_cations_1e14_per_cm2": {"P": 3.63, "W": 3.63}, "method": "Learned potentials made this structure. NEP89 quenched the two films, and PET-MAD relaxed them, and then, with every mass set to 25 u, melted the middle of the stack at 5000 K, held it at 3200 K for 4.5 ps, cooled it to 1400 K in 9 ps and then to 100 K, and relaxed it. r²SCAN at 500 eV (PAW, Γ point, dipole correction) then relaxed it for up to 12 steps, towards 0.12 eV/Å. Atoms tagged 0 stayed where the potentials put them, and those tagged 2 moved as one body. The undoped stacks' and crystalline oxides' values were calculated beforehand in the DFT code, with the same PAW files. A threshold shift is the vacuum step of a blank, which is the same stack with a layer of HfO₂, less this stack's. In trials with P alone, no chain of bonds joined the silica to the hafnia in 3 of 16 cells. The shift of such a cell is that of two separate faces with the oxide between them, and not of a bonded gate stack.", "check_against_measurements": "This method missed its check: for six elements, differences between mean shifts were 0.32 V off, where 0.25 was allowed and predicting no change gives 0.44. That supports a large change's direction, and not its size. The other quantities are unchecked. No measured shift was compared for P. No measured shift was compared for W.", "limits": "There is no silicon channel, gate metal or fixed charge, and the layer was put at the interface by hand. The potentials have no explicit long-range electrostatics. PET-MAD's energies favour large dipoles more than r²SCAN's do, so it probably exaggerates differences between layers. The slab's free faces can set its gap. The melt's height is fixed by an assumed volume for each oxide, which the added thickness mostly repeats.", "note": "This is one small glass. Its step scatters from glass to glass by 0.6 to 1.2 V, depending on the layer, so only the mean of many is a prediction. A state's shares are as the DFT code divides it among the atoms, and another division would give other shares.", "zero_of_the_shifts": "The blank only adds HfO₂ to HfO₂, which should shift nothing, yet its vacuum step lies 0.26 ± 0.05 V from that of the stack with no layer, for an unknown cause. So the zero of these shifts is unsure by about that much, and those from the blank were mostly more negative than the measured ones.", "threshold_shift_of_all_cells_V": {"mean": -0.335, "standard_error": 0.097, "cells": 124, "mean_from_the_stack_with_no_layer": -0.058}, "r2SCAN": {"vacuum_step_hafnia_less_silica_eV": -1.443, "slab_gap_eV": 2.642, "highest_filled_state_shares": {"Si": 0.0, "O": 0.95, "Hf": 0.05, "W": 0.0, "P": 0.0}, "lowest_empty_state_shares": {"Si": 0.0, "O": 0.38, "Hf": 0.06, "W": 0.56, "P": 0.01}, "threshold_shift_V": 0.283, "largest_force_left_eV_per_angstrom": 0.094, "dopants": {"P": {"effective_coordination_number": 3.9, "oxygen_bond_angstrom": 1.545, "share_of_its_oxygens_on_Si": 0.0, "share_of_its_oxygens_on_Hf": 0.69}, "W": {"effective_coordination_number": 4.45, "oxygen_bond_angstrom": 1.842, "share_of_its_oxygens_on_Si": 0.06, "share_of_its_oxygens_on_Hf": 0.5}}, "Si_O_Si_bridges": 47, "oxygens_on_one_Si": 2, "O_O_bonds": 0}, "structure_from_the_learned_potentials": {"cell_angstrom": [10.5, 10.5, 31.0], "elements": "Si Si O O Si O Si O Si Si O O O O O O Si O O Si O O Si O O O O O Si O O O O Si O O Si Si O O Si O Si Si O O Si Si O O O O O O Si O O O O O O O Si O O Si O Si Si O O Si O O O O O O Hf O Hf O O O Hf O O O O O O O Hf O O Hf O O O Hf O Hf Hf Hf Hf O Hf O Hf Hf O Hf O O O O O Hf O O Hf Hf O O Hf Hf O O O O O O O O O Hf Hf O O O Hf O Hf Hf W O O O O O O W W O O O O O O P O O O O O O W P O O O O P P", "tags": "010100001110000111011110010011111110011000011100010101100011100111101110222111122111211111221222111121221221211221212112212121111211122211211112111111111111111111111111111111", "positions_angstrom": [[4.026, 0.804, 6.233], [8.07, 3.82, 11.871], [7.85, 9.579, 5.387], [7.662, 6.687, 10.029], [6.425, 9.243, 6.144], [7.815, 1.216, 8.6], [9.622, 6.257, 6.062], [5.628, 2.714, 8.88], [4.708, 7.787, 10.873], [2.686, 2.508, 10.625], [1.35, 5.335, 11.759], [0.784, 2.546, 5.542], [5.471, 4.987, 5.593], [0.204, 5.222, 5.361], [9.85, 6.064, 7.681], [5.278, 7.631, 9.354], [6.93, 2.125, 9.649], [2.169, 10.064, 9.812], [6.724, 6.075, 7.654], [6.342, 6.423, 9.143], [10.404, 4.366, 9.794], [3.614, 3.789, 10.346], [0.428, 4.093, 11.319], [9.876, 7.841, 5.715], [8.093, 5.905, 5.552], [4.386, 9.341, 11.133], [2.8, 4.302, 5.481], [1.184, 4.244, 7.554], [7.395, 6.791, 11.638], [6.341, 1.245, 10.885], [1.484, 6.333, 9.291], [2.168, 2.079, 9.162], [7.403, 2.686, 12.798], [4.706, 4.009, 9.171], [5.626, 5.144, 9.812], [3.598, 0.368, 7.766], [8.024, 10.09, 8.51], [1.825, 6.59, 10.869], [5.7, 6.52, 15.845], [4.524, 2.376, 6.077], [1.084, 0.961, 5.845], [5.212, 10.276, 5.76], [9.383, 9.387, 5.956], [8.627, 9.455, 11.589], [9.642, 3.843, 12.222], [3.518, 1.306, 11.3], [1.238, 4.073, 5.942], [2.177, 0.593, 8.555], [4.113, 4.438, 7.734], [5.802, 0.881, 13.653], [6.049, 7.687, 5.746], [3.386, 6.893, 11.073], [2.629, 0.649, 5.364], [8.213, 9.548, 10.021], [6.789, 1.225, 12.446], [6.734, 9.429, 7.746], [9.28, 9.691, 7.562], [1.032, 0.646, 7.433], [7.799, 3.334, 10.322], [1.385, 2.81, 11.51], [0.963, 7.803, 11.454], [10.432, 10.447, 5.263], [4.257, 4.004, 6.176], [7.81, 10.462, 12.539], [7.547, 5.309, 12.253], [0.818, 9.039, 12.459], [10.148, 9.924, 11.809], [0.467, 5.274, 8.574], [3.075, 10.26, 11.189], [8.43, 7.931, 12.137], [2.188, 9.879, 12.479], [6.55, 6.152, 6.059], [5.455, 9.815, 24.925], [7.921, 8.396, 23.582], [2.906, 9.938, 25.038], [5.869, 8.593, 17.091], [8.718, 9.764, 20.592], [0.152, 1.1, 23.049], [0.748, 4.684, 20.691], [10.428, 9.966, 25.081], [9.757, 1.392, 24.728], [3.159, 3.962, 17.453], [0.084, 8.222, 22.904], [1.551, 6.535, 21.232], [9.524, 4.729, 24.595], [0.434, 8.618, 13.989], [3.678, 0.232, 17.757], [8.238, 9.997, 18.106], [5.711, 1.32, 16.748], [0.223, 4.755, 22.92], [3.017, 6.596, 24.966], [7.945, 4.544, 23.411], [2.005, 10.387, 19.286], [0.52, 3.055, 24.874], [8.39, 6.422, 25.056], [6.677, 10.0, 23.355], [0.528, 5.779, 18.727], [6.877, 0.914, 19.593], [5.311, 5.136, 22.975], [3.735, 8.7, 16.959], [5.485, 1.34, 23.119], [4.922, 8.802, 20.736], [4.16, 8.278, 24.476], [1.85, 3.051, 23.349], [8.302, 4.265, 21.252], [2.673, 8.305, 23.062], [1.562, 10.002, 23.432], [6.162, 10.228, 21.53], [4.212, 1.092, 24.729], [10.21, 1.561, 20.944], [8.982, 7.522, 19.086], [9.582, 8.071, 24.633], [0.33, 6.481, 24.937], [6.958, 5.906, 21.409], [2.75, 4.843, 23.121], [5.339, 8.229, 22.753], [5.738, 1.782, 25.737], [5.217, 4.962, 20.79], [6.738, 3.456, 20.283], [8.608, 3.001, 25.437], [6.886, 6.37, 23.538], [5.272, 1.555, 20.946], [7.996, 0.912, 24.007], [10.498, 0.736, 18.94], [4.28, 4.979, 24.63], [6.536, 0.03, 15.251], [4.43, 3.237, 21.493], [0.2, 1.924, 16.458], [8.389, 4.93, 18.109], [3.436, 3.056, 24.799], [1.14, 10.356, 21.184], [1.068, 8.361, 19.568], [2.164, 2.116, 18.993], [5.508, 6.808, 24.912], [2.69, 1.187, 23.207], [1.643, 6.506, 23.367], [6.491, 3.206, 18.169], [1.251, 2.833, 21.416], [5.968, 4.334, 25.416], [9.782, 3.52, 20.025], [2.563, 6.878, 19.395], [3.859, 0.149, 20.559], [10.103, 8.006, 20.797], [6.797, 2.849, 24.497], [0.804, 8.501, 15.821], [0.061, 6.941, 16.403], [6.966, 8.534, 14.923], [8.329, 2.342, 17.815], [9.573, 6.004, 21.044], [5.792, 3.918, 16.403], [7.99, 7.114, 16.698], [9.411, 6.319, 17.889], [4.457, 5.148, 16.569], [4.414, 10.157, 15.572], [5.875, 7.314, 11.895], [1.742, 9.238, 17.342], [8.675, 2.402, 21.956], [2.569, 8.094, 15.396], [8.256, 0.803, 15.7], [3.148, 3.234, 18.803], [2.787, 4.479, 19.765], [4.573, 2.577, 18.979], [10.128, 9.756, 16.294], [6.562, 8.843, 19.58], [3.599, 5.072, 15.123], [3.493, 8.676, 19.129], [9.433, 1.048, 17.174], [6.672, 7.669, 16.16], [3.34, 1.985, 15.847], [4.214, 6.784, 20.599], [5.487, 4.983, 18.675], [3.513, 6.643, 17.543], [7.586, 10.018, 19.471], [4.179, 0.977, 16.465]]}, "structure_after_r2SCAN": {"cell_angstrom": [10.5, 10.5, 31.0], "elements": "Si Si O O Si O Si O Si Si O O O O O O Si O O Si O O Si O O O O O Si O O O O Si O O Si Si O O Si O Si Si O O Si Si O O O O O O Si O O O O O O O Si O O Si O Si Si O O Si O O O O O O Hf O Hf O O O Hf O O O O O O O Hf O O Hf O O O Hf O Hf Hf Hf Hf O Hf O Hf Hf O Hf O O O O O Hf O O Hf Hf O O Hf Hf O O O O O O O O O Hf Hf O O O Hf O Hf Hf W O O O O O O W W O O O O O O P O O O O O O W P O O O O P P", "tags": "010100001110000111011110010011111110011000011100010101100011100111101110222111122111211111221222111121221221211221212112212121111211122211211112111111111111111111111111111111", "positions_angstrom": [[4.026, 0.804, 6.233], [8.013, 3.799, 11.891], [7.85, 9.579, 5.387], [7.629, 6.69, 10.034], [6.425, 9.243, 6.144], [7.815, 1.216, 8.6], [9.622, 6.257, 6.062], [5.628, 2.714, 8.88], [4.664, 7.783, 10.878], [2.662, 2.509, 10.632], [1.284, 5.345, 11.769], [0.784, 2.546, 5.542], [5.471, 4.987, 5.593], [0.204, 5.222, 5.361], [9.85, 6.064, 7.681], [5.236, 7.625, 9.358], [6.92, 2.114, 9.644], [2.155, 10.06, 9.81], [6.724, 6.075, 7.654], [6.315, 6.427, 9.139], [10.376, 4.375, 9.791], [3.607, 3.777, 10.348], [0.38, 4.09, 11.321], [9.876, 7.841, 5.715], [8.093, 5.905, 5.552], [4.342, 9.334, 11.167], [2.8, 4.302, 5.481], [1.184, 4.244, 7.554], [7.357, 6.787, 11.64], [6.307, 1.223, 10.857], [1.479, 6.327, 9.297], [2.171, 2.076, 9.161], [7.302, 2.668, 12.805], [4.696, 4.0, 9.172], [5.608, 5.145, 9.808], [3.598, 0.368, 7.766], [8.024, 10.09, 8.51], [1.778, 6.594, 10.88], [5.182, 6.235, 15.664], [4.524, 2.376, 6.077], [1.084, 0.961, 5.845], [5.212, 10.276, 5.76], [9.383, 9.387, 5.956], [8.552, 9.464, 11.579], [9.59, 3.81, 12.219], [3.467, 1.298, 11.324], [1.238, 4.073, 5.942], [2.177, 0.593, 8.555], [4.113, 4.438, 7.734], [5.598, 0.814, 13.532], [6.049, 7.687, 5.746], [3.337, 6.901, 11.094], [2.629, 0.649, 5.364], [8.137, 9.534, 10.017], [6.696, 1.206, 12.43], [6.734, 9.429, 7.746], [9.28, 9.691, 7.562], [1.032, 0.646, 7.433], [7.773, 3.318, 10.34], [1.346, 2.814, 11.487], [0.889, 7.81, 11.427], [10.432, 10.447, 5.263], [4.257, 4.004, 6.176], [7.728, 10.454, 12.546], [7.516, 5.304, 12.258], [0.716, 9.062, 12.406], [10.076, 9.962, 11.72], [0.467, 5.274, 8.574], [3.029, 10.252, 11.205], [8.372, 7.944, 12.15], [2.108, 9.861, 12.476], [6.55, 6.152, 6.059], [4.755, 9.496, 24.795], [7.221, 8.077, 23.453], [2.205, 9.62, 24.908], [5.369, 8.206, 17.048], [8.128, 9.625, 20.426], [-0.54, 0.783, 22.917], [0.109, 4.366, 20.515], [9.728, 9.647, 24.952], [9.057, 1.073, 24.599], [2.602, 3.698, 17.322], [-0.612, 7.886, 22.783], [0.874, 6.257, 21.081], [8.824, 4.41, 24.466], [0.164, 8.665, 13.892], [3.307, -0.076, 17.719], [7.608, 9.794, 17.939], [5.259, 1.102, 16.669], [-0.49, 4.443, 22.78], [2.316, 6.277, 24.836], [7.245, 4.225, 23.282], [1.443, 10.089, 19.184], [-0.18, 2.736, 24.745], [7.69, 6.103, 24.926], [5.976, 9.681, 23.226], [-0.012, 5.494, 18.571], [6.199, 0.656, 19.435], [4.62, 4.809, 22.845], [3.294, 8.42, 16.883], [4.785, 1.021, 22.99], [4.336, 8.487, 20.59], [3.46, 7.959, 24.347], [1.15, 2.732, 23.22], [7.671, 3.996, 21.139], [1.973, 7.986, 22.933], [0.861, 9.683, 23.302], [5.531, 9.94, 21.389], [3.512, 0.773, 24.599], [9.514, 1.223, 20.828], [8.467, 7.308, 18.91], [8.882, 7.752, 24.504], [-0.37, 6.162, 24.808], [6.301, 5.621, 21.302], [2.05, 4.524, 22.992], [4.65, 7.944, 22.622], [5.038, 1.463, 25.607], [4.573, 4.647, 20.658], [6.106, 3.165, 20.187], [7.907, 2.682, 25.308], [6.186, 6.051, 23.409], [4.618, 1.254, 20.82], [7.296, 0.593, 23.878], [9.945, 0.461, 18.801], [3.579, 4.66, 24.501], [6.115, -0.152, 15.131], [3.763, 2.921, 21.362], [-0.357, 1.877, 16.428], [7.87, 4.728, 17.985], [2.736, 2.737, 24.67], [0.445, 9.961, 21.063], [0.523, 8.067, 19.368], [1.588, 1.82, 18.837], [4.808, 6.489, 24.783], [1.99, 0.868, 23.078], [0.943, 6.187, 23.238], [5.906, 2.873, 18.06], [0.582, 2.51, 21.278], [5.268, 4.016, 25.287], [9.13, 3.213, 19.903], [1.979, 6.566, 19.237], [3.204, -0.175, 20.472], [9.582, 7.705, 20.64], [6.097, 2.53, 24.368], [0.359, 8.378, 15.726], [-0.412, 6.816, 16.269], [6.419, 8.329, 14.835], [7.773, 2.095, 17.773], [8.947, 5.716, 20.859], [5.271, 3.644, 16.289], [7.497, 6.834, 16.482], [8.892, 6.098, 17.715], [3.934, 4.871, 16.454], [4.023, 9.911, 15.493], [5.834, 7.301, 11.891], [1.294, 9.097, 17.226], [8.019, 2.114, 21.84], [2.117, 7.874, 15.341], [7.812, 0.635, 15.584], [2.559, 2.95, 18.654], [2.174, 4.177, 19.63], [3.974, 2.283, 18.864], [9.665, 9.619, 16.218], [6.002, 8.579, 19.465], [3.079, 4.781, 15.004], [2.938, 8.367, 19.008], [8.945, 0.878, 17.091], [6.148, 7.382, 16.019], [2.831, 1.659, 15.85], [3.592, 6.473, 20.48], [4.889, 4.676, 18.553], [2.989, 6.368, 17.427], [6.982, 9.789, 19.312], [3.738, 0.684, 16.425]]}, "run_times": ["melt and quench of 2 cells with the learned potential PET-MAD, 64 runs (174 atoms): 2,220 to 6,675 s each on 4 vCPUs (AMD EPYC, Intel Xeon).", "r²SCAN relaxation, 128 runs (174 atoms): 137 to 687 s each on 16 vCPUs (AMD EPYC, Intel Xeon).", "HSE06 single point, 4 runs (174 atoms): 412 to 804 s each on 16 vCPUs (AMD EPYC, Intel Xeon)."]}